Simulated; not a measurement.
{"formula": "PdAu2Zn6", "space_group": "Immm", "property": "electric field gradients and quadrupole couplings", "method": {"name": "r²SCAN", "program": "our DFT code", "known_error": "These runs use's own PAW data, which differ from the ground state's."}, "notes": ["The gradients are for atoms at rest. Vzz is the tensor's principal value of largest size. A coupling is the size of eQVzz/h, for the isotope's tabulated quadrupole moment Q (Stone, IAEA, INDC(NDS)-0833, 2021). A site's number counts its element's sites in the structure's order.", "Spin–orbit coupling is left out, which can move the gradients at and beside Au. In our tests it moved some heavy elements' by next to nothing, and Bi's in Bi₂Se₃ by over half."], "caution": "Some of these results are doubtful; see the notes after them.", "structure": {"cell": {"a": 4.396, "b": 7.121, "c": 9.311}, "sites": [["Pd", "2a", 0, 0, 0], ["Au", "4i", 0, 0, 0.3241], ["Zn", "4h", 0, 0.3057, 0.5], ["Zn", "8l", 0, 0.3027, 0.1579]], "relaxed_in": "r²SCAN", "starting_structure": "a calculated one from the Alexandria database"}, "values": {"sites": {"Pd": {"Vzz_1e21_V_per_m2": -3.23, "asymmetry": 0.32, "isotope": "105Pd", "quadrupole_coupling_size_MHz": 51.6, "highest_NQR_line_MHz": 15.2}, "Au": {"Vzz_1e21_V_per_m2": 14.5, "asymmetry": 0.17, "Vzz_axis": "along c", "isotope": "197Au", "quadrupole_coupling_size_MHz": 191, "highest_NQR_line_MHz": 96.1}, "Zn1": {"Vzz_1e21_V_per_m2": 4.21, "asymmetry": 0.57, "isotope": "67Zn", "quadrupole_coupling_size_MHz": 12.4, "highest_NQR_line_MHz": 3.53}, "Zn2": {"Vzz_1e21_V_per_m2": 4.31, "asymmetry": 0.26, "isotope": "67Zn", "quadrupole_coupling_size_MHz": 12.7, "highest_NQR_line_MHz": 3.76}}}, "ground_state": {"method": "r²SCAN", "program": "our DFT code", "energy_above_hull_meV_per_atom": 72, "magnetic_order": "none"}, "notes_on_the_results": {"notes": ["By Löwdin's projections in our DFT code, Au's d orbitals hold 9.79 electrons, and dxy + dx²−y² − (dxz + dyz)/2 − dz² is −0.04, with z along the axis of Vzz. These counts move charge from anions to cations, so they compare only between sites with like neighbours, and to about 0.03 electron. A positive imbalance makes Vzz more positive, but uneven p orbitals, which aren't counted, often outweigh it.", "The gradient at Pd is what is left of large parts that cancel. In our repeats of gradients over 0.3 × 10²¹ V/m² that passed our other checks, our DFT code's and VASP's sizes differed by over a quarter at 3 of 36 sites of Pd.", "The gradient at Au is less sure than the known error says. Those of linear gold(I) were 11 to 38% too small, and those of square-planar gold(III) up to 1.9 mm/s off, most of all where the measured one is near zero.", "At Pd, Zn1 and Zn2, a coarser mesh of k-points may change the gradient by up to a quarter, or by 0.04 × 10²¹ V/m² where it is small.", "The remaining notes are on the crystal's structure and ground state.", "The crystal's relaxation began in space group C2/m with 9 atoms in the primitive cell, and ended within 0.03 Å of the higher symmetry of space group Immm.", "Another structure of this formula, one from Alexandria in space group C2/m, lies 63 meV per atom below the crystal."]}, "run_times": {"this_property": ["Our DFT code, r²SCAN single point with electric field gradients (9 atoms, 2,880 k-points): 31 s on 16 vCPUs (Intel Xeon).", "Our DFT code, r²SCAN single point with electric field gradients on a coarser k-mesh as a check (9 atoms, 1,215 k-points): 60 s on 4 vCPUs (Intel Xeon).", "Our DFT code, r²SCAN single point (9 atoms, 648 k-points): 42 s on 16 vCPUs (Intel Xeon).", "Together these used 23 vCPU-minutes."]}}